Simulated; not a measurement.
{"reaction": "[MoF₆(H₂O)] + F⁻ ⇌ [MoF₇]⁻ + H₂O", "what": "Binding of F⁻, to give Mo(VI) with 7 × fluoride, at a net charge of −1", "ligand": {"name": "fluoride", "as_a_neutral_molecule": "HF", "SMILES_without_its_movable_protons,_and_with_its_donors_numbered": "[F-:1]"}, "about": "An equilibrium in water at 25 °C and infinite dilution, of the sort that decides what wet etches, cleans and polishes dissolve and keep in solution. A complex here has one central atom, and is given in its lowest form found, with whatever number of bound waters that has. Ions and ligands are crossed to fill series, so many of these species would really precipitate, polymerise or react further, or form too slowly to be seen, and none of that is considered.", "series": ["Binding of F⁻, to give M(VI) with 7 × fluoride, at a net charge of −1", "Binding of L, with a charge of −1, to give Mo(VI) with 7 × L, at a net charge of −1", "Binding of F⁻, to give Mo(VI) with n × fluoride, at a net charge of +6 − n"], "method": {"solvent": "There are two models of the water, both inside a continuum. The fuller one gives each solute 12 explicit outer waters, beyond any that are bound to its centre. The other has no outer waters. The continuum has no hydrogen bonds, and hydrates small or highly charged ions too weakly, so without outer waters a reaction that neutralises charge is often too favourable by many powers of ten.", "structures": "The learned potential OrbMol-v2, with a cheap continuum and corrections from DFT, searched the number of bound waters, the donors, the protons' places, the shape and the conformation. The lowest forms were then relaxed in B3LYP-D4 by PySCF, in C-PCM water with SMD's radii, with def2-SVP on H to F, def2-TZVP on heavier atoms (less the main groups' f functions), and diffuse functions on N, chalcogens and halogens. They were ranked by their free energy in ωB97M-V, the main method, less 8 kJ/mol for each bound water, which is our estimate of its gain from outer waters. The lowest was given outer waters, as were any close second and any likely form with one or two more bound waters, which may last only among outer ones. The lowest of those was then taken, by that method and the potential's vibrations, or by DFT's own where those were in doubt. It's used in every method. The model with no outer waters uses the form from which that cluster was begun, which needn't be its own lowest. Except under its clusters, a species is described below as it is with no outer waters.", "outer_waters": "The learned potential searched about 250 arrangements of the outer waters on that form, and B3LYP-D4 relaxed the whole of the likeliest cluster in which the solute keeps its protons and ligands. Its vibrations are from one-sided differences of DFT's forces, less the potential's estimate of their anharmonic error. A solute X has the chemical potential of X(H₂O)₁₂, less that of (H₂O)₁₂ at a twelfth of the liquid's concentration. One minimum so stands for the liquid's many arrangements. Bound waters may come off as it relaxes, which leaves more than 12 outer ones, and those further ones are subtracted at water's own chemical potential. The solute's conformation isn't searched again among the waters, so it may keep an inner hydrogen bond that they would really open. A free ligand, or an ion with only water's ligands, usually has the mean of two or three independent searches. Any CCSD(T) value with outer waters is ωB97M-V's, plus what CCSD(T) changes in the reaction without them, in which each proton is for this counted as H₃O⁺ less H₂O. There is none if a species has another form among the waters.", "free_energies": "All methods share the terms for nuclear motion: a rigid rotor with B3LYP-D4's unscaled harmonic vibrations, from differences of its forces, with Grimme's free-rotor entropy for modes under about 100 cm⁻¹. Small imaginary wavenumbers, which waters' nearly free turns often give, count as real. The terms include the spin's multiplicity and the symmetry number, which for a complex and its clusters is that of its donors on the nearest ideal polyhedron, halved if it's chiral and its ligand isn't. A linear complex has the whole molecule's, if that is larger. Other forms, conformers and orbital degeneracy aren't counted. Solutes are at 1 mol/L, and water is the pure liquid.", "stand_ins": "So it searched again, with a closed-shell element standing in for the centre, for the outer waters of [MoF₆(H₂O)], and for the forms and outer waters of [MoF₇]⁻. DFT relaxed both results with the real element, and the second was taken if it was clearly lower or a new form.", "energies": "Final energies are single points by PySCF, in the def2-TZVPD basis with density fitting, in SMD's continuum of water at 25 °C, with SMD18's radii for Br and I and at least 2 Å for each metal. Elements past Kr have def2's scalar-relativistic core potentials, and there is no other relativity, no spin–orbit coupling and no counterpoise correction. The second continuum is C-PCM, with 1.2 times the van der Waals radii (1.32 Å for H, and at least 2.4 Å for metals) and no surface tensions. The values in a vacuum are on the same structures. There most ions with two or more negative charges don't bind their last electrons, which only the basis holds in. CCSD(T) is a composite estimate of its basis limit in a vacuum, with ωB97M-V's solvation energy added: Hartree–Fock in quadruple zeta, MP2's correlation extrapolated from triple and quadruple zeta (both by PySCF), and Psi4's DLPNO-CCSD(T) less its local MP2 in triple zeta, with its normal cut-offs, but for a tight one on pairs and looser ones on triples. The bases are jun-cc-pV(n+d)Z for H, B to F and Al to Cl, cc-pwCVnZ for the d block, and aug-cc-pwCVnZ less its highest diffuse shell for the heavier p block, with core potentials from Cu on. The d block's outer cores and the heavier p block's d shells are correlated, and other cores are frozen. On 14 small reactions of ours, the local approximation was 0.014 eV (0.6% of their mean size) from canonical CCSD(T) on average, and at most 0.04 eV (3%), and bound every complex a little too weakly. The local approximation can err more for a metal's oxo ions than for other species. On seven such reactions it was within 0.04 eV of canonical CCSD(T) for four, and off by 1.0, 2.2 and 2.3 powers of ten for the rest, the last being for HMnO₄'s pKa with no outer waters, which it puts at −2.0 against the canonical −4.3 (about 50% off).", "water": "With outer waters, a water molecule's chemical potential is the step from (H₂O)₁₂ to (H₂O)₁₃, by the means of about 16 searches of each. Without them, it's that of one molecule in the continuum, at 55.34 mol/L.", "properties": "Charges, spins and Wiberg's bond orders are of ωB97M-V's orbitals in SMD, in intrinsic atomic orbitals that are built on the free atoms' Hartree–Fock orbitals. The frontier levels are that calculation's too, where the lowest empty one is often a diffuse state, and the dipole is about the centre of mass.", "tests": "Of 464 species that were searched again with twice the starts, 13 came out over 14 kJ/mol lower with outer waters, which is 2.5 powers of ten in a constant, and 13 as much higher. The largest fall was 25 kJ/mol. Of 925 searches of outer waters on ions that had several, 1 ended over 25 kJ/mol above their middle one, or the lower of two. Such a stray is left out, but wouldn't be noticed in a complex with a ligand, which nearly always has only one. In 189 reactions with no outer waters, ωB97M-V/def2-QZVPPD was 2.9 kJ/mol from the main method on average (4.2% of their free energies' mean size). In 189 reactions with no outer waters, ωB97M-V by Psi4 was 0.9 kJ/mol from the main method on average (1.3% of their free energies' mean size).", "runs": "The runs below include those on rival forms, whose warnings needn't apply to the forms that are used."}, "results": [{"model": "with 12 outer waters", "equation": "[MoF₆(H₂O)] + F⁻ ⇌ [MoF₇]⁻ + H₂O", "known_error": "Against 553 binding constants that were measured, or follow from measured constants, ωB97M-V's values with 12 outer waters were 2.5 powers of ten off on average (50% of their mean size), with a mean error of +1.8. The other methods' average misses were: PBE0-D3(BJ) 3.3, r²SCAN-D4 2.9, CCSD(T) 2.5 (on 131). Between like-charged cases that differ only in the ion or the ligand, the 2741 changes were off by 67% of their measured mean size, and 92% of the 1754 of a power of ten or more had the right sign. Within one oxidation state, the 2708 changes were off by 67% of their measured mean size, and 92% of the 1736 of a power of ten or more had the right sign. The check of ωB97M-V, whose marks were 2 powers of ten, 50% and 85%, was missed. For the 270 with a ligand that we class, like this one, as binding by one donor, the mean error was +0.3, with a standard deviation of 1.9. For the 16 with this case's charges, the mean error was −0.1, with a standard deviation of 2.0. For the 44 with this ligand, the mean error was +0.1, with a standard deviation of 1.5. Too few have this ion to give an error for those.", "scatter": "Independent searches of one solute's outer waters scatter by about 6 kJ/mol, which here is a standard deviation of about 1.5 in the value.", "log₁₀ K of binding": {"ωB97M-V": 4.4, "PBE0-D3(BJ)": 3.6, "r²SCAN-D4": 2.9, "CCSD(T)": 5.5}, "agreement": "The 4 methods agree in sign, and span 2.6, or 59% of ωB97M-V's value. They share the structures and the model of the water, whose errors aren't in that spread."}, {"model": "with no outer waters", "equation": "[MoF₆(H₂O)] + F⁻ ⇌ [MoF₇]⁻ + H₂O", "known_error": "Against 553 binding constants that were measured, or follow from measured constants, ωB97M-V's values with no outer waters were 9.3 powers of ten off on average (185% of their mean size), with a mean error of +9.3. The other methods' average misses were: PBE0-D3(BJ) 10.0, r²SCAN-D4 10.1, LC-ωPBE-D3(BJ) 10.4, CCSD(T) 9.1 (on 188). Between like-charged cases that differ only in the ion or the ligand, the 2741 changes were off by 121% of their measured mean size, and 93% of the 1754 of a power of ten or more had the right sign. Within one oxidation state, the 2708 changes were off by 120% of their measured mean size, and 93% of the 1736 of a power of ten or more had the right sign. The check of ωB97M-V, whose marks were 2 powers of ten, 50% and 85%, was missed. For the 270 with a ligand that we class, like this one, as binding by one donor, the mean error was +6.9, with a standard deviation of 5.1. For the 16 with this case's charges, the mean error was +8.7, with a standard deviation of 4.2. For the 44 with this ligand, the mean error was +14.4, with a standard deviation of 3.7. Too few have this ion to give an error for those.", "log₁₀ K of binding": {"ωB97M-V": 23.2, "PBE0-D3(BJ)": 23.3, "r²SCAN-D4": 24.3, "LC-ωPBE-D3(BJ)": 22.6, "CCSD(T)": 24.3}, "agreement": "The 5 methods agree in sign, and span 1.7, or 7% of ωB97M-V's value. They share the structures and the model of the water, whose errors aren't in that spread.", "in_another_continuum": {"ωB97M-V in C-PCM": 24.6}}], "free_energy's_parts_kJ_per_mol": {"ωB97M-V energy in a vacuum": -308.1, "ωB97M-V SMD solvation": 182.4, "B3LYP-D4 nuclear motion, with spin and symmetry": -6.6, "total with no outer waters": -132.3, "ωB97M-V change to the model with outer waters": 107.5, "total with 12 outer waters": -24.9}, "species": [{"species": "[MoF₆(H₂O)]", "spin": "singlet", "coordination_number": 7, "shape": "capped trigonal prismatic", "bonds_to_the_centre": [{"donor": "F", "B3LYP-D4_lengths_Å": [1.857, 1.86, 1.861, 1.865, 1.867, 1.869], "ωB97M-V_bond_orders": [0.78, 0.77, 0.78, 0.75, 0.77, 0.75]}, {"donor": "H₂O", "B3LYP-D4_lengths_Å": [2.244], "ωB97M-V_bond_orders": [0.33]}], "ωB97M-V_charges_e": {"Mo": 2.36, "F, on average": -0.43, "H₂O": 0.23}, "most_positive_proton": {"on": "O", "ωB97M-V_charge_e": 0.449, "B3LYP-D4_bond_length_Å": 0.976}, "ωB97M-V_levels_eV": {"highest filled": -13.177, "lowest empty": -2.815}, "ωB97M-V_dipole_D": 6.26, "ωB97M-V_SMD_solvation_energy_kJ_per_mol": -49.9, "CCSD_T1_diagnostic": 0.0228, "B3LYP-D4_zero_point_energy_kJ_per_mol": 105.4, "symmetry_number": 2, "searched": {"relaxations by the learned potential": 352, "constitutions ranked by DFT": 9, "forms that DFT began to relax": 9}, "other_forms": [{"form": "[MoF₆]", "spin": "singlet", "shape": "octahedral", "donors": {"F": 6}, "free_energy_above_it_with_no_outer_waters_kJ_per_mol": {"ωB97M-V": 0.4, "PBE0-D3(BJ)": -6.2, "r²SCAN-D4": 0.5, "LC-ωPBE-D3(BJ)": -12.1}}, {"form": "[MoF₆(H₂O)₂]", "spin": "singlet", "shape": "dodecahedral", "donors": {"F": 6, "H₂O": 2}, "free_energy_above_it_with_no_outer_waters_kJ_per_mol": {"ωB97M-V": 19.4, "PBE0-D3(BJ)": 25.0, "r²SCAN-D4": 14.7, "LC-ωPBE-D3(BJ)": 29.3}}], "forms_compared_with_outer_waters": {"about": "Each is from its own search, and as DFT left it. Their free energies are by ωB97M-V and the learned potential's vibrations, and are unsure by about 10 kJ/mol. ", "forms": [{"form": "[MoF₆(H₂O)]", "spin": "singlet", "shape": "capped trigonal prismatic", "donors": {"F": 6, "H₂O": 1}, "free_energy_kJ_per_mol": 0}, {"form": "[MoF₆(H₂O)₂]", "spin": "singlet", "shape": "square antiprismatic", "donors": {"F": 6, "H₂O": 2}, "free_energy_kJ_per_mol": 3}]}, "its_clusters_with_outer_waters": [{"hydrogen_bonds_given_to_the_outer_waters": 2, "hydrogen_bonds_taken_from_them": 1, "ωB97M-V_charge_on_them_e": 0.23, "B3LYP-D4_bonds_to_the_centre_Å": {"F": [1.867, 1.867, 1.874, 1.878, 1.878, 1.88], "H₂O": [2.122]}, "ωB97M-V_chemical_potential_less_that_with_no_outer_waters_kJ_per_mol": 1.1}]}, {"species": "F⁻", "spin": "singlet", "ωB97M-V_most_negative_donor's_charge_e": -1.0, "ωB97M-V_levels_eV": {"highest filled": -10.196, "lowest empty": 3.901}, "ωB97M-V_dipole_D": 0.0, "ωB97M-V_SMD_solvation_energy_kJ_per_mol": -358.7, "CCSD_T1_diagnostic": 0.0207, "B3LYP-D4_zero_point_energy_kJ_per_mol": 0.0, "symmetry_number": 1, "its_clusters_with_outer_waters": [{"hydrogen_bonds_given_to_the_outer_waters": 0, "hydrogen_bonds_taken_from_them": 5, "ωB97M-V_charge_on_them_e": -0.36, "ωB97M-V_chemical_potential_less_that_with_no_outer_waters_kJ_per_mol": -73.5}, {"hydrogen_bonds_given_to_the_outer_waters": 0, "hydrogen_bonds_taken_from_them": 4, "ωB97M-V_charge_on_them_e": -0.35, "ωB97M-V_chemical_potential_less_that_with_no_outer_waters_kJ_per_mol": -68.4}, {"hydrogen_bonds_given_to_the_outer_waters": 0, "hydrogen_bonds_taken_from_them": 4, "ωB97M-V_charge_on_them_e": -0.33, "ωB97M-V_chemical_potential_less_that_with_no_outer_waters_kJ_per_mol": -70.5}]}, {"species": "[MoF₇]⁻", "spin": "singlet", "coordination_number": 7, "shape": "capped octahedral", "bonds_to_the_centre": [{"donor": "F", "B3LYP-D4_lengths_Å": [1.881, 1.881, 1.884, 1.894, 1.901, 1.903, 1.912], "ωB97M-V_bond_orders": [0.73, 0.73, 0.73, 0.71, 0.68, 0.68, 0.66]}], "ωB97M-V_charges_e": {"Mo": 2.37, "F, on average": -0.48}, "ωB97M-V_levels_eV": {"highest filled": -12.963, "lowest empty": -2.24}, "ωB97M-V_dipole_D": 1.62, "ωB97M-V_SMD_solvation_energy_kJ_per_mol": -195.4, "CCSD_T1_diagnostic": 0.0229, "B3LYP-D4_zero_point_energy_kJ_per_mol": 41.9, "B3LYP-D4_symmetric_stretch_of_the_bonds_to_the_centre_cm⁻¹": 661, "symmetry_number": 3, "searched": {"relaxations by the learned potential": 880, "constitutions ranked by DFT": 4, "forms that DFT began to relax": 9}, "B3LYP-D4_harmonic_wavenumbers_cm⁻¹": "9 48 262 294 300 312 318 325 344 409 412 476 502 514 604 609 609 661", "B3LYP-D4_atoms_Å": "Mo 0.000 0.000 0.000; F 1.320 1.300 0.323; F -1.494 -1.060 0.515; F -1.049 1.401 0.743; F 0.378 -0.263 1.856; F 1.051 -0.020 -1.576; F -1.229 0.342 -1.386; F 0.766 -1.718 -0.003", "its_clusters_with_outer_waters": [{"hydrogen_bonds_given_to_the_outer_waters": 0, "hydrogen_bonds_taken_from_them": 3, "ωB97M-V_charge_on_them_e": -0.09, "B3LYP-D4_bonds_to_the_centre_Å": {"F": [1.865, 1.873, 1.873, 1.886, 1.89, 1.925, 1.942]}, "ωB97M-V_chemical_potential_less_that_with_no_outer_waters_kJ_per_mol": 28.7}], "the_first_cluster's_B3LYP-D4_atoms_Å": "Mo 0.000 0.000 0.000; F 0.946 1.387 0.831; F -1.651 -0.922 -0.360; F -1.293 1.448 0.045; F -0.610 -0.180 1.780; F 1.748 -0.175 -0.686; F -0.235 0.366 -1.814; F 0.443 -1.786 0.347; O 1.350 2.915 -3.063; H 1.757 3.635 -3.567; H 1.017 2.279 -3.743; O -6.186 1.864 -3.889; H -5.823 2.150 -3.022; H -6.138 0.882 -3.836; O -3.745 2.558 1.076; H -2.872 2.151 0.945; H -4.134 2.552 0.171; O -3.505 0.026 -2.268; H -2.899 -0.359 -1.610; H -2.962 0.190 -3.077; O -2.246 0.589 -4.643; H -2.813 1.384 -4.865; H -2.498 -0.094 -5.283; O -3.794 2.734 -5.063; H -4.674 2.418 -4.745; H -3.482 3.330 -4.344; O -4.659 2.432 -1.561; H -4.099 3.121 -1.990; H -4.206 1.581 -1.777; O 0.415 1.069 -4.864; H -0.566 0.920 -4.811; H 0.592 1.309 -5.787; O -3.010 4.252 -2.869; H -2.138 4.120 -2.406; H -3.211 5.197 -2.799; O -0.732 3.789 -1.521; H 0.018 3.476 -2.087; H -0.936 3.035 -0.941; O -5.779 -0.894 -3.507; H -6.417 -1.279 -2.888; H -4.977 -0.703 -2.965; O 1.776 -1.205 -4.008; H 1.297 -0.414 -4.349; H 2.023 -1.701 -4.802"}], "run_times": ["a search by a learned potential (OrbMol-v2, with a cheap continuum), with single points by B3LYP-D4 in C-PCM water in PySCF, 2 runs (3 to 13 atoms): 18 to 91 s each on 8 vCPUs (AMD EPYC).", "relaxation of the likeliest forms by B3LYP-D4 in C-PCM water, in PySCF (13 atoms): 306 s on 8 vCPUs (Intel Xeon).", "a search by a learned potential (OrbMol-v2, with a cheap continuum), with single points and forces by B3LYP-D4 in C-PCM water in PySCF (13 atoms): 103 s on 8 vCPUs (Intel Xeon).", "relaxation of the likeliest forms by B3LYP-D4 in C-PCM water, in PySCF, 3 runs (3 to 8 atoms): 17 to 291 s each on 4 vCPUs (AMD EPYC, Intel Xeon).", "vibrations by B3LYP-D4 in C-PCM water, in PySCF, 4 runs (3 to 10 atoms): 5 to 292 s each on 4 vCPUs (AMD EPYC, Intel Xeon).", "def2-TZVPD single points in PySCF, in four functionals in SMD water, and in ωB97M-V also in C-PCM and a vacuum, 9 runs (1 to 13 atoms): 8 to 284 s each on 4 vCPUs (AMD EPYC, Intel Xeon).", "vibrations by B3LYP-D4 in C-PCM water, in PySCF (13 atoms): 164 s on 16 vCPUs (AMD EPYC).", "a search of outer waters by a learned potential (OrbMol-v2, with a cheap continuum), 6 runs (37 to 49 atoms): 409 to 1,122 s each on 32 vCPUs (AMD EPYC).", "relaxation with outer waters by B3LYP-D4 in C-PCM water, in PySCF, 9 runs (37 to 49 atoms): 219 to 1,061 s each on 16 vCPUs (AMD EPYC, Intel Xeon).", "a search of outer waters by a learned potential (OrbMol-v2, with a cheap continuum), with a closed-shell stand-in for the centre, 3 runs (44 to 49 atoms): 939 to 1,545 s each on 32 vCPUs (AMD EPYC).", "def2-TZVPD single points in PySCF, in three functionals in SMD water, 3 runs (44 to 49 atoms): 956 to 1,369 s each on 16 vCPUs (AMD EPYC).", "vibrations with outer waters by B3LYP-D4 in C-PCM water, in PySCF, 7 runs (37 to 46 atoms): 590 to 1,358 s each on 32 vCPUs (AMD EPYC, Intel Xeon).", "single point by B3LYP-D4 in C-PCM water, in PySCF (1 atoms): 10 s on 4 vCPUs (AMD EPYC).", "def2-TZVPD single points in PySCF, in three functionals in SMD water, 3 runs (37 atoms): 510 to 528 s each on 8 vCPUs (AMD EPYC).", "a search by a learned potential (OrbMol-v2, with a cheap continuum), with single points by B3LYP-D4 in C-PCM water in PySCF (8 atoms): 57 s on 16 vCPUs (AMD EPYC).", "a search by a learned potential (OrbMol-v2, with a cheap continuum), with single points and forces by B3LYP-D4 in C-PCM water in PySCF (8 atoms): 49 s on 16 vCPUs (AMD EPYC).", "a search by a learned potential (OrbMol-v2, with a cheap continuum and a closed-shell stand-in for the centre), with single points by B3LYP-D4 in C-PCM water in PySCF (8 atoms): 43 s on 16 vCPUs (AMD EPYC).", "a search by a learned potential (OrbMol-v2, with a cheap continuum and a closed-shell stand-in for the centre), with single points and forces by B3LYP-D4 in C-PCM water in PySCF (8 atoms): 44 s on 16 vCPUs (AMD EPYC)."]}